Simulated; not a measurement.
{"formula": "Y2MgCoC", "space_group": "P4/mmm", "property": "magnetic moments under pressure", "method": {"name": "r²SCAN, from cells of slightly less and more volume with the shape and atoms relaxed, at 0 K", "program": "dft", "known_error": "In our tests of r²SCAN on three strongly magnetic metals, the net moment's fall with pressure was within 12% of the measured one in two of them, but three times too small in YFe₂, and in 29 crystals whose d ln m/d ln V was 1 or more, another meta-GGA found no magnetic order in half, and typically differed by a factor of two in the rest."}, "notes": ["The remaining notes are on the crystal's structure and ground state.", "r²SCAN puts the magnetic metals Cr, Fe and Co too low in energy beside many of their compounds, so one that has been made can seem unstable, most of all where that element is among its competing phases.", "r²SCAN can give a metal moments that are too large, or that the real one lacks, and can choose the wrong order."], "structure": {"cell": {"a": 5.089, "c": 3.687}, "sites": [["Y", "2e", 0, 0.5, 0.5], ["Mg", "1a", 0, 0, 0], ["Co", "1c", 0.5, 0.5, 0], ["C", "1d", 0.5, 0.5, 0.5]], "relaxed_in": "r²SCAN", "starting_structure": "a calculated one from the Alexandria database"}, "values": {"log_moment_slope_with_log_volume": 2.33, "hydrostatic_bulk_modulus_GPa": 83.8}, "ground_state": {"method": "r²SCAN", "program": "dft", "energy_above_hull_meV_per_atom": 65, "magnetic_order": "antiferromagnetic"}, "notes_on_the_results": {"notes": ["With 2% less and more volume (steps of 0.02 in ln V), and the shape and atoms relaxed, in the same magnetic order, the pressure changes by +1.74 and −1.61 GPa, which is a bulk modulus of 83.8 GPa. Each 1% of volume changes a by 0.38% and c by 0.23%.", "The integral of the spin density's size, which is 0.32 μB per atom, changes by −4.85% when squeezed and by +4.48% when stretched, so d ln m/d ln V is 2.33."]}, "run_times": {"this_property": ["r²SCAN relaxation in a fixed cell, 5 runs (10 atoms, 490 k-points, spin-polarised, 1 step): 12 to 24 s each on 16 vCPUs (AMD EPYC), summing to 78 s."]}}